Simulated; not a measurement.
{"formula": "ZrRu", "space_group": "Pm-3m", "property": "optical response and colour of a metal", "method": {"name": "r²SCAN", "program": "dft", "known_error": "In our tests on 21 metals, its reflectance near 633 nm missed the measured one by 4 percentage points in the median, but by 19 to 28 in copper, TiN and AuAl₂, and in an earlier test by 38 in VN."}, "notes": ["The spectrum is that of independent particles, without local fields or spin–orbit coupling. The free electrons' damping isn't calculated, but taken as 0.1 eV. The transitions between bands are smeared by 0.1 eV, and their lifetimes, which would smooth peaks and dips, are left out.", "A reflectance is a flat surface's at normal incidence, and the colour is that of its mirror reflection in daylight. They and ε are means over polarisations. The film is free-standing and has that mean ε, and the sunlight is AM1.5G. The sphere is far smaller than the wavelength, and a value for a range is a mean over photon energy. The dip is the lowest clear local minimum from 390 to 750 nm, and its place is only rough.", "The lowest plasmon is taken as the first energy at which ε₁ rises through zero with an ε₂ under 2, or under 5 if that zero is sharp. The strongest peak of energy loss can lie far higher. Over 8 eV ε₁ often grazes zero, so the plasmon can be many eV wide, and another zero could have counted. Its energy hasn't been tested against measurement."], "structure": {"cell": {"a": 3.259}, "sites": [["Zr", "1a", 0, 0, 0], ["Ru", "1b", 0.5, 0.5, 0.5]], "relaxed_in": "r²SCAN", "starting_structure": "a measured one from the Crystallography Open Database"}, "values": {"unscreened_plasma_energy_of_free_electrons_eV": 4.79, "lowest_plasmon_eV": 11.54, "interband_onset_eV": null, "reflectance_percent": {"450 nm": 48, "550 nm": 50, "633 nm": 54, "650 nm": 54}, "permittivity_at_633_nm": {"ε1": 4.1, "ε2": 23}, "dip_in_reflectance": {"wavelength_nm": 470, "reflectance_percent": 48}, "interband_ε2": {"0.5 eV": 23, "0.75 eV": 40, "1 eV": 27, "1.25 eV": 25, "1.5 eV": 25, "2 eV": 22, "3 eV": 20, "5 eV": 14}, "colour_CIELAB": {"L*": 76, "a*": 2, "b*": 2, "C*": 3}, "sunlight_absorbed_by_an_opaque_piece_percent": 45, "daylight_through_a_10_nm_film_percent": 22, "absorption_of_a_small_sphere_in_water_um2_per_um3": {"400 to 700 nm": 10, "700 to 1350 nm": 4.6}, "mean_interband_ε2_from_800_to_2500_nm": 29}, "ground_state": {"method": "r²SCAN", "program": "dft", "energy_above_hull_meV_per_atom": 0, "magnetic_order": "none"}, "notes_on_the_results": {"notes": ["The mean ε₁ first rises through zero at 1.00 eV, but with an ε₂ of 29 that is too damped to count as a plasmon. The lowest zero that is sharp, or has little loss, is the plasmon at 11.54 eV.", "Up to 8 eV, the mean ε₂ of the transitions between bands has local peaks of 42 at 0.7 eV and 25 at 3.7 eV. It is already over 1 at 0.3 eV, the lowest energy that is looked at, so no onset is given. A clear window, in which it stays under 1 just above the plasmon, is looked for only where the plasmon lies under 5 eV.", "The absorption of a small sphere of it in water has no strong, clear peak between 0.5 and 5 eV, but rises to 38 μm² per μm³ by 5 eV. The sphere's plasmon needs ε₁ near −3.5 and a small ε₂."]}, "run_times": {"this_property": ["r²SCAN single point with independent-particle optics (2 atoms, 13×13×13 k-mesh, 22 empty bands): 9 s on 4 vCPUs (AMD EPYC)."]}}